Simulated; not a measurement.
{"formula": "CaScZr2N4", "space_group": "Imma", "property": "electric field gradients and quadrupole couplings", "method": {"name": "r²SCAN", "program": "dft", "known_error": "In our tests on 74 crystals, 83 quadrupole couplings of various elements lay typically 10% from the measured ones, and within 25% four times in five, though small ones can be far off."}, "notes": ["The gradients are for atoms at rest. Vzz is the tensor's principal value of largest size. A coupling is the size of eQVzz/h, for the isotope's tabulated quadrupole moment Q (Stone, IAEA, INDC(NDS)-0833, 2021). A site's number counts its element's sites in the structure's order."], "caution": "Some of these results are doubtful; see the notes after them.", "structure": {"cell": {"a": 6.516, "b": 6.58, "c": 9.262}, "sites": [["Ca", "4c", 0.25, 0.25, 0.25], ["Sc", "4a", 0, 0, 0], ["Zr", "4b", 0, 0, 0.5], ["Zr", "4d", 0.25, 0.25, 0.75], ["N", "8h", 0, 0.019, 0.7469], ["N", "8i", 0.2476, 0.25, 0.5078]], "relaxed_in": "r²SCAN", "starting_structure": "a calculated one from the Alexandria database"}, "values": {"sites": {"Ca": {"Vzz_1e21_V_per_m2": 0.97, "asymmetry": 0.31, "isotope": "43Ca", "quadrupole_coupling_size_MHz": 0.954, "highest_NQR_line_MHz": 0.202}, "Sc": {"Vzz_1e21_V_per_m2": 0.76, "asymmetry": 0.54, "Vzz_axis": "at 72° to its shortest bond (to N)", "isotope": "45Sc", "quadrupole_coupling_size_MHz": 4.02, "highest_NQR_line_MHz": 0.836}, "Zr1": {"Vzz_1e21_V_per_m2": -1.81, "asymmetry": 0.48, "isotope": "91Zr", "quadrupole_coupling_size_MHz": 7.71, "highest_NQR_line_MHz": 2.22}, "Zr2": {"Vzz_1e21_V_per_m2": -1.88, "asymmetry": 0.49, "isotope": "91Zr", "quadrupole_coupling_size_MHz": 8.02, "highest_NQR_line_MHz": 2.31}, "N1": {"Vzz_1e21_V_per_m2": 1.14, "asymmetry": 0.13, "isotope": "14N", "quadrupole_coupling_size_MHz": 0.563, "highest_NQR_line_MHz": 0.44}, "N2": {"Vzz_1e21_V_per_m2": -1.04, "asymmetry": 0.18, "isotope": "14N", "quadrupole_coupling_size_MHz": 0.512, "highest_NQR_line_MHz": 0.408}}}, "ground_state": {"method": "r²SCAN", "program": "dft", "energy_above_hull_meV_per_atom": 32, "magnetic_order": "none"}, "notes_on_the_results": {"notes": ["At Ca, Zr1, Zr2, N1 and N2, a coarser mesh of k-points may change the gradient by up to a quarter, or by 0.04 × 10²¹ V/m² where it is small."]}, "run_times": {"this_property": ["r²SCAN single point with electric field gradients, 2 runs (16 atoms): 11 s (8×8×8 k-mesh) and 14 s (10×10×10 k-mesh) on 16 vCPUs (AMD EPYC)."]}}